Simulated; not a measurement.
{"formula": "ScHf2N2", "space_group": "Immm", "property": "electric field gradients and quadrupole couplings", "method": {"name": "r²SCAN", "program": "dft", "known_error": "In our tests on 74 crystals, 83 quadrupole couplings of various elements lay typically 10% from the measured ones, and within 25% four times in five, though small ones can be far off."}, "notes": ["The gradients are for atoms at rest. Vzz is the tensor's principal value of largest size. A coupling is the size of eQVzz/h, for the isotope's tabulated quadrupole moment Q (Stone, IAEA, INDC(NDS)-0833, 2021).", "Spin–orbit coupling is left out, which can move the gradients at and beside Hf. In our tests it moved some heavy elements' by next to nothing, and Bi's in Bi₂Se₃ by over half."], "caution": "Some of these results are doubtful; see the notes after them.", "structure": {"cell": {"a": 3.246, "b": 4.443, "c": 9.736}, "sites": [["Sc", "2a", 0, 0, 0], ["Hf", "4i", 0, 0, 0.3205], ["N", "4j", 0.5, 0, 0.1667]], "relaxed_in": "r²SCAN", "starting_structure": "a calculated one from the Alexandria database"}, "values": {"sites": {"Sc": {"Vzz_1e21_V_per_m2": 2.52, "asymmetry": 0.26, "Vzz_axis": "along b", "isotope": "45Sc", "quadrupole_coupling_size_MHz": 13.4, "highest_NQR_line_MHz": 2.85}, "Hf": {"Vzz_1e21_V_per_m2": -13.5, "asymmetry": 0.46, "isotope": "177Hf", "quadrupole_coupling_size_MHz": 1104, "highest_NQR_line_MHz": 231}, "N": {"Vzz_1e21_V_per_m2": -0.86, "asymmetry": 0.13, "isotope": "14N", "quadrupole_coupling_size_MHz": 0.424, "highest_NQR_line_MHz": 0.332}}}, "ground_state": {"method": "r²SCAN", "program": "dft", "energy_above_hull_meV_per_atom": 128, "magnetic_order": "none"}, "notes_on_the_results": {"notes": ["At Hf and N, a coarser mesh of k-points may change the gradient by up to a quarter, or by 0.04 × 10²¹ V/m² where it is small."]}, "run_times": {"this_property": ["r²SCAN single point with electric field gradients (5 atoms, 6,000 k-points): 14 s on 16 vCPUs (AMD EPYC).", "r²SCAN single point with electric field gradients (5 atoms, 2,880 k-points): 23 s on 4 vCPUs (AMD EPYC).", "Together these used 5.3 vCPU-minutes."]}}